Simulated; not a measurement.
{"formula": "Ca5CuGa4", "space_group": "P4/mmm", "property": "plasma frequency and Fermi velocity", "method": {"name": "r²SCAN", "program": "The DFT code and BoltzTraP2 26.3.1", "known_error": "In our tests on 28 metals, its plasma frequencies missed the measured ones by 13% in the median and were mostly too high, most of all in the magnets Fe and FeSn, at 1.7 and 2.6 times the measured."}, "notes": ["BoltzTraP2 interpolated the bands from 546 irreducible k-points. The sums over the Fermi surface are at 300 K, without spin–orbit coupling. The plasma frequency is Drude's, unscreened. All electrons are taken to have one mean free path λ, which isn't calculated. Correlations that make electrons heavier are left out."], "structure": {"cell": {"a": 3.628, "c": 18.119}, "sites": [["Ca", "1a", 0, 0, 0], ["Ca", "2g", 0, 0, 0.2017], ["Ca", "2g", 0, 0, 0.4034], ["Cu", "1d", 0.5, 0.5, 0.5], ["Ga", "2h", 0.5, 0.5, 0.1028], ["Ga", "2h", 0.5, 0.5, 0.3016]], "relaxed_in": "r²SCAN", "starting_structure": "a calculated one from the Alexandria database"}, "values": {"plasma_frequency_eV": 5.63, "rms_fermi_velocity_1e5_m_per_s": 7.81, "resistivity_times_mean_free_path_1e-16_ohm_m2": 13.1, "lowest_plasma_frequency_eV": 5.03, "highest_plasma_frequency_eV": 5.9, "resistivity_times_mean_free_path_along_best_axis_1e-16_ohm_m2": 11.5, "resistivity_times_mean_free_path_along_worst_axis_1e-16_ohm_m2": 17.8}, "ground_state": {"method": "r²SCAN", "program": "dft", "energy_above_hull_meV_per_atom": 86, "magnetic_order": "none"}, "notes_on_the_results": {"notes": ["The plasma frequency is 5.90 eV in the ab plane and 5.03 along c, with a root mean square of 5.63. On their own k-mesh, these sums have 0.47 states per eV and atom at the Fermi level.", "The resistivity times λ is 11.5 × 10⁻¹⁶ Ω m² in the ab plane and 17.8 along c, with a harmonic mean of 13.1."]}, "run_times": {"this_property": ["r²SCAN single point with band energies (10 atoms, 256 k-points, bands at 45 k-points): 26 s on 4 vCPUs (AMD EPYC).", "r²SCAN single point with band energies, 6 runs (10 atoms, 256 k-points): from 15 s (bands at 546 k-points) to 21 s (bands at 108 k-points) on 16 vCPUs (AMD EPYC), summing to 1.8 min.", "BoltzTraP2, band interpolation and Boltzmann transport, 4 runs (10 atoms, 10 bands): from 17 s (45 irreducible k-points) to 25 s (108 irreducible k-points) on 4 vCPUs (AMD EPYC), summing to 86 s.", "Together these used 36 vCPU-minutes."]}}